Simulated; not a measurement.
{"formula": "Ba4Ag6F19", "space_group": "I23", "property": "Bader charges", "method": {"name": "r²SCAN, with Bader's analysis of the density", "program": "our DFT code", "known_error": "In our tests on over 100 crystals, our DFT code's and VASP's mean charges of an element differed by 0.01 e in the median, and by about 0.3 e at most, in perchlorates, where our DFT code's match a calculation with all the electrons."}, "notes": ["Sites are numbered by element in the order of the structure's list, and are given only where an element's atoms differ by 0.05 e or more.", "A Bader charge is not an oxidation state: in a salt it's usually smaller, and in an alloy it also counts how the atoms share the space.", "Our own script averages the atoms' charges, and gives any maximum of the density on a bond between two like atoms of a non-metal or metalloid to those atoms.", "Electrons between the atoms, as in an electride, count as an atom's unless the density has a maximum there.", "The remaining notes are on the crystal's structure and ground state.", "Without a U, r²SCAN can turn an insulating oxide or halide with moments into a metal.", "r²SCAN can give a metal moments that are too large, or that the real one lacks, and can choose the wrong order."], "structure": {"cell": {"a": 9.724}, "sites": [["Ag", "12e", 0.1732, 0.5, 0], ["Ba", "8c", 0.1588, 0.1588, 0.1588], ["F", "2a", 0, 0, 0], ["F", "12d", 0.3259, 0, 0], ["F", "24f", 0.0591, 0.2937, 0.6931]], "relaxed_in": "r²SCAN", "starting_structure": "a calculated one from the Alexandria database"}, "values": {"mean_charges_e": {"Ag": 1.17, "Ba": 1.75, "F": -0.74}, "charges_of_unlike_sites_e": {"F1": -0.85, "F2": -0.78, "F3": -0.7}, "mean_basin_volumes_Å3": {"Ag": 15.3, "Ba": 23.4, "F": 14.2}}, "ground_state": {"method": "r²SCAN", "program": "our DFT code", "energy_above_hull_meV_per_atom": 31, "magnetic_order": "ferromagnetic"}, "notes_on_the_results": {"notes": ["The remaining notes are on the crystal's structure and ground state.", "The ground state's Fermi level lies about 0.3 eV above a gap of about 0.4 eV, with 1 electron between them for every 29 atoms."]}, "run_times": {"this_property": ["Our DFT code, r²SCAN single point with Bader charges (29 atoms, 6×6×6 k-mesh, spin-polarised): 35 s on 16 vCPUs (AMD EPYC)."]}}